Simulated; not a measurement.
{"formula": "SnGe2Si", "space_group": "I-42d", "property": "second-order optical susceptibility", "method": {"name": "r²SCAN perturbation theory to third order, for the electrons at low frequency with the ions held", "program": "The DFT code, with our own scripts for the figures over directions", "known_error": "In our tests on CdTe, ZnGeP₂, GaAs and ZnO, whose gaps in r²SCAN are under 1.5 eV, the largest entries were 1.2, 1.2, 1.35 and 3.2 times those measured with infrared light (ZnO's by Zu et al., arXiv:2304.14532), and a smaller entry was far rougher."}, "notes": ["The response has local fields but no excitons, and keeps r²SCAN's own gap, which is about 0.7 eV on its k-mesh, though a mesh can miss the band edges.", "d is half of χ⁽²⁾, in Voigt's notation with x, y and z along a, b and c. Symmetry, and Kleinman's at low frequency, gives the entries that aren't listed, and all change sign in the inverted crystal.", "A powder's d is Kurtz and Perry's root mean square over orientations, which ignores phase matching. The largest d is a size, without its sign.", "A direction in square brackets is a lattice vector's.", "The values leave out spin–orbit coupling."], "structure": {"cell": {"a": 5.837, "c": 11.575}, "sites": [["Sn", "4a", 0, 0, 0], ["Ge", "8d", 0.2837, 0.25, 0.125], ["Si", "4b", 0, 0, 0.5]], "relaxed_in": "r²SCAN", "starting_structure": "a calculated one from the Alexandria database"}, "values": {"powder_d_pm_per_V": 32.1, "largest_d_with_pump_and_harmonic_polarised_alike_pm_per_V": 43.9, "light_polarised_for_that_d": "along [221]", "d_pm_per_V": {"d14": 38.0}, "refractive_indices_for_light_polarised": {"across c": 4.034, "along c": 3.997}, "miller_ratio_pm_per_V": 0.009}, "ground_state": {"method": "r²SCAN", "program": "dft", "energy_above_hull_meV_per_atom": 38, "magnetic_order": "none"}, "notes_on_the_results": {"notes": ["Miller's ratio is the powder's d over the cube of the mean linear susceptibility. The run bounds its own numerical error at 0.32 pm/V in an entry of d.", "The remaining notes are on the crystal's structure and ground state.", "At its size, the gap in r²SCAN is typically 20 to 40% too narrow, by our tests, and can be under half the real one."]}, "run_times": {"this_property": ["r²SCAN DFPT Raman tensors and χ⁽²⁾ with their ground state (8 atoms, 4×4×4 k-mesh, 14×14×14 k-mesh for the density and further k-points of its own for the field's response): 8.8 min on 16 vCPUs (AMD EPYC)."]}}